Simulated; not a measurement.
{"series": "CHCHCHCHCHO* + O* → CHCHCCHCHO* + OH*, on the clean faces of conductors", "what_changes": "the face", "about": "These values are gathered from the members' own records, and the series may have further members that aren't given here. A pair of members is compared in the methods that have both. The methods disagree on it if two put it in opposite orders, each by more than any stated margin, and it's otherwise too close to tell if one is within that margin. Signs are counted likewise. A percentage is null where the mean size is within the margin. Agreement between methods doesn't show that they're right.", "quantities": [{"quantity": "the reaction's energy, in eV", "methods_and_checks": ["Plane-wave PAW DFT. rev-vdW-DF2 made the structures and vibrations, from starts that learned potentials proposed, and r²SCAN+rVV10, optB88-vdW and RPBE are single points on those structures. optB88-vdW is close kin to rev-vdW-DF2, so their agreement shows little, and RPBE has no dispersion, so it binds large fragments too weakly. A star marks what is adsorbed. Each fragment is alone in its cell on a clean face, where a film that grows is crowded and rough. Energies are electronic, with no zero-point energy unless they say so. Against 9 binding energies of H, O and small molecules on Ru, Rh and Ir, derived from measurements, the mean absolute error was 0.33 eV (29% of the mean size) in rev-vdW-DF2, 0.49 (43%) in r²SCAN+rVV10, 0.33 (29%) in optB88-vdW and 0.29 (25%) in RPBE. In rev-vdW-DF2, all of them were too strong. RPBE's error is mostly that of NH₃ and two alkanes, which it binds too weakly or not at all. In rev-vdW-DF2, 7 differences between them of over 0.2 eV (0.61 on average) were 25% off, and 100% had the right sign. So rev-vdW-DF2 missed our pass mark (0.2 eV and 25%, with differences under 50% off and 85% right in sign). Trends between faces are barely tested. No measured case had a halogen, a precursor or a large ligand, or was on Mo or a compound."], "members": [{"member": "Cu(111)", "rev-vdW-DF2": -0.13, "r²SCAN+rVV10": -0.18, "optB88-vdW": -0.1, "RPBE": -0.1}, {"member": "Ru(0001)", "rev-vdW-DF2": 0.41, "r²SCAN+rVV10": 0.43, "optB88-vdW": 0.47, "RPBE": 0.39}], "agreement": {"margin": 0.05, "all methods but RPBE": {"on_each_member's_sign": {"agree": 2, "disagree": 0}, "on_each_pair's_order": {"agree": 1, "disagree": 0}}, "all methods": {"on_each_member's_sign": {"agree": 2, "disagree": 0}, "on_each_pair's_order": {"agree": 1, "disagree": 0}}, "r²SCAN+rVV10 against rev-vdW-DF2": {"on_each_member's_sign": {"agree": 2, "disagree": 0}, "on_each_pair's_order": {"agree": 1, "disagree": 0}, "mean_difference": -0.015, "mean_absolute_difference_as_percent_of_the_mean_size": 13.0, "mean_absolute_difference_in_changes_between_members_as_percent_of_their_mean_size": 13.0}, "optB88-vdW against rev-vdW-DF2": {"on_each_member's_sign": {"agree": 2, "disagree": 0}, "on_each_pair's_order": {"agree": 1, "disagree": 0}, "mean_difference": 0.045, "mean_absolute_difference_as_percent_of_the_mean_size": 16.7, "mean_absolute_difference_in_changes_between_members_as_percent_of_their_mean_size": 5.6}, "RPBE against rev-vdW-DF2": {"on_each_member's_sign": {"agree": 2, "disagree": 0}, "on_each_pair's_order": {"agree": 1, "disagree": 0}, "mean_difference": 0.005, "mean_absolute_difference_as_percent_of_the_mean_size": 9.3, "mean_absolute_difference_in_changes_between_members_as_percent_of_their_mean_size": 9.3}}}, {"quantity": "the barrier, as the rise from the reactants to the highest of them, the top and the products, in eV", "methods_and_checks": ["Plane-wave PAW DFT. rev-vdW-DF2 made the structures and vibrations, from starts that learned potentials proposed, and r²SCAN+rVV10, optB88-vdW and RPBE are single points on those structures. optB88-vdW is close kin to rev-vdW-DF2, so their agreement shows little, and RPBE has no dispersion, so it binds large fragments too weakly. A star marks what is adsorbed. Each fragment is alone in its cell on a clean face, where a film that grows is crowded and rough. Energies are electronic, with no zero-point energy unless they say so. Against 15 barriers of small molecules on Ru, Rh, Ir and NiAl, derived from measurements (three are those of functionals that match molecular beams, one of them RPBE), the mean absolute error was 0.41 eV (46% of the mean size) in rev-vdW-DF2, 0.50 (55%) in r²SCAN+rVV10, 0.35 (39%) in optB88-vdW and 0.16 (18%) in RPBE. On average rev-vdW-DF2 put the 7 from the gas 0.56 eV (77%) too low, the 5 splittings on the surface 0.29 eV (31%) too low and the 3 recombinations 0.28 eV (22%) too high. In rev-vdW-DF2, 29 differences between them of over 0.2 eV (0.87 on average) were 58% off, and 86% had the right sign. So rev-vdW-DF2 missed our pass mark (0.2 eV and 25%, with differences under 50% off and 85% right in sign). RPBE met it. Trends between faces are barely tested. No measured case had a halogen, a precursor or a large ligand, or was on Mo or a silicide."], "members": [{"member": "Cu(111)", "rev-vdW-DF2": 0.79, "r²SCAN+rVV10": 0.89, "optB88-vdW": 0.82, "RPBE": 0.8}, {"member": "Ru(0001)", "rev-vdW-DF2": 1.46, "r²SCAN+rVV10": 1.58, "optB88-vdW": 1.51, "RPBE": 1.49}], "agreement": {"margin": 0.05, "all methods but RPBE": {"on_each_member's_sign": {"agree": 2, "disagree": 0}, "on_each_pair's_order": {"agree": 1, "disagree": 0}}, "all methods": {"on_each_member's_sign": {"agree": 2, "disagree": 0}, "on_each_pair's_order": {"agree": 1, "disagree": 0}}, "r²SCAN+rVV10 against rev-vdW-DF2": {"on_each_member's_sign": {"agree": 2, "disagree": 0}, "on_each_pair's_order": {"agree": 1, "disagree": 0}, "mean_difference": 0.11, "mean_absolute_difference_as_percent_of_the_mean_size": 9.8, "mean_absolute_difference_in_changes_between_members_as_percent_of_their_mean_size": 3.0}, "optB88-vdW against rev-vdW-DF2": {"on_each_member's_sign": {"agree": 2, "disagree": 0}, "on_each_pair's_order": {"agree": 1, "disagree": 0}, "mean_difference": 0.04, "mean_absolute_difference_as_percent_of_the_mean_size": 3.6, "mean_absolute_difference_in_changes_between_members_as_percent_of_their_mean_size": 3.0}, "RPBE against rev-vdW-DF2": {"on_each_member's_sign": {"agree": 2, "disagree": 0}, "on_each_pair's_order": {"agree": 1, "disagree": 0}, "mean_difference": 0.02, "mean_absolute_difference_as_percent_of_the_mean_size": 1.8, "mean_absolute_difference_in_changes_between_members_as_percent_of_their_mean_size": 3.0}}}]}